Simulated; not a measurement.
{"material": "amorphous SiO₂/largely crystalline HfO₂ with an oxide layer of 50% Al and 50% Zr", "family": "dipole layers between amorphous silica and largely crystalline hafnia", "design": {"dopant": "Al", "codopant": "Zr", "share": 50}, "added_cations_1e14_per_cm2": {"Al": 3.63, "Zr": 3.63}, "method": "Learned potentials made this structure. NEP89 quenched the two films, and PET-MAD relaxed them, and then, with every mass set to 25 u, melted the middle of the stack at 5000 K, held it at 3200 K for 4.5 ps, cooled it to 1400 K in 9 ps and then to 100 K, and relaxed it. r²SCAN at 500 eV (PAW, Γ point, dipole correction) then relaxed it for up to 12 steps, towards 0.12 eV/Å. Atoms tagged 0 stayed where the potentials put them, and those tagged 2 moved as one body. The undoped stacks' and crystalline oxides' values were calculated beforehand in the DFT code, with the same PAW files. A threshold shift is the vacuum step of a blank, which is the same stack with a layer of HfO₂, less this stack's.", "check_against_measurements": "This method missed its check: for six elements, differences between mean shifts were 0.32 V off, where 0.25 was allowed and predicting no change gives 0.44. That supports a large change's direction, and not its size. The other quantities are unchecked. Measured with Al alone, in other stacks: +40 mV for each 10¹⁴/cm² (Suarez-Segovia et al., IEEE Electron Device Letters), and +0.12 V for 0.56 nm of its oxide (Zheng et al., IEEE Transactions on Electron Devices, 2022). No measured shift was compared for Zr.", "limits": "There is no silicon channel, gate metal or fixed charge, and the layer was put at the interface by hand. The potentials have no explicit long-range electrostatics. PET-MAD's energies favour large dipoles more than r²SCAN's do, so it probably exaggerates differences between layers. The slab's free faces can set its gap. The melt's height is fixed by an assumed volume for each oxide, which the added thickness mostly repeats.", "note": "This is one small glass. Its step scatters from glass to glass by 0.6 to 1.2 V, depending on the layer, so only the mean of many is a prediction. A state's shares are as the DFT code divides it among the atoms, and another division would give other shares.", "zero_of_the_shifts": "The blank only adds HfO₂ to HfO₂, which should shift nothing, yet its vacuum step lies 0.26 ± 0.05 V from that of the stack with no layer, for an unknown cause. So the zero of these shifts is unsure by about that much, and those from the blank were mostly more negative than the measured ones.", "threshold_shift_of_all_cells_V": {"mean": 0.092, "standard_error": 0.076, "cells": 128, "mean_from_the_stack_with_no_layer": 0.357}, "r2SCAN": {"vacuum_step_hafnia_less_silica_eV": -1.218, "slab_gap_eV": 4.46, "highest_filled_state_shares": {"O": 0.94, "Si": 0.0, "Hf": 0.06, "Al": 0.0, "Zr": 0.0}, "lowest_empty_state_shares": {"O": 0.38, "Si": 0.0, "Hf": 0.45, "Al": 0.0, "Zr": 0.16}, "threshold_shift_V": -0.147, "largest_force_left_eV_per_angstrom": 0.109, "dopants": {"Al": {"effective_coordination_number": 4.22, "oxygen_bond_angstrom": 1.79, "share_of_its_oxygens_on_Si": 0.4, "share_of_its_oxygens_on_Hf": 0.4}, "Zr": {"effective_coordination_number": 4.36, "oxygen_bond_angstrom": 2.009, "share_of_its_oxygens_on_Si": 0.39, "share_of_its_oxygens_on_Hf": 0.39}}, "Si_O_Si_bridges": 40, "oxygens_on_one_Si": 16, "O_O_bonds": 0}, "structure_from_the_learned_potentials": {"cell_angstrom": [10.5, 10.5, 29.0], "elements": "O O O O O Si Si O Si Si Si Si O O O O O O Si O O O Si O Si Si O Si Si O O O O O O Si O O O O Si O O O O Si Si Si O O O Si Si Si O O O O O O O Si O O O Si O O Si Si O O Hf O O O Hf Hf O O O O Hf O O Hf O O Hf O Hf O O O Hf O O O O O Hf Hf O O O O O O O Hf O O O O O O O Hf Hf Hf Hf O O O O O Hf O O Hf Hf O O Hf Hf O O Hf Hf O Hf Hf O O Al O O O O O O Al O O Zr Zr O Al Zr O O Zr O O Al O", "tags": "0001110111010010110000111011001110100011000101001010110000100111100011111221121121211121112222111222211222222112111211222111222222121121121112211111111111111111111111", "positions_angstrom": [[0.65, 7.372, 8.743], [7.923, 1.244, 8.972], [8.606, 9.774, 5.959], [3.303, 5.31, 15.848], [3.296, 7.365, 13.331], [7.655, 6.982, 10.123], [7.054, 9.508, 6.401], [6.54, 8.068, 10.477], [7.793, 2.85, 9.331], [4.61, 7.52, 12.404], [3.577, 5.791, 7.334], [1.611, 10.449, 16.778], [9.646, 9.429, 8.266], [1.666, 3.479, 5.407], [9.072, 7.699, 10.285], [0.365, 2.667, 7.505], [10.136, 4.582, 12.295], [2.857, 8.481, 9.59], [6.63, 6.561, 7.137], [2.725, 1.775, 7.028], [2.504, 6.864, 6.734], [7.392, 6.573, 8.581], [2.711, 1.628, 11.883], [2.581, 0.166, 11.23], [5.372, 2.893, 11.337], [6.426, 0.661, 8.709], [5.675, 0.176, 10.064], [8.58, 4.426, 11.775], [10.016, 9.482, 6.698], [9.395, 3.806, 5.634], [8.694, 3.305, 10.606], [7.812, 5.702, 11.146], [4.793, 9.072, 11.972], [0.58, 0.2, 6.515], [7.268, 10.042, 12.075], [1.262, 1.297, 7.518], [8.175, 3.65, 7.947], [7.003, 2.709, 5.708], [6.254, 3.012, 9.948], [4.234, 6.692, 10.99], [0.353, 3.848, 6.358], [1.536, 0.612, 8.947], [5.041, 6.431, 7.425], [3.862, 2.39, 11.016], [3.737, 4.37, 6.588], [6.573, 6.672, 14.781], [5.783, 1.675, 6.017], [3.136, 2.977, 6.023], [5.278, 4.271, 12.179], [4.432, 2.27, 5.29], [3.145, 1.498, 13.408], [7.929, 3.869, 6.36], [2.928, 6.788, 9.974], [1.978, 9.865, 9.985], [6.676, 9.743, 7.974], [6.801, 7.912, 6.232], [5.627, 1.62, 7.651], [6.175, 0.134, 5.575], [5.917, 7.131, 13.348], [0.434, 5.36, 6.975], [0.163, 8.031, 6.282], [10.177, 8.459, 9.452], [0.552, 9.29, 10.5], [6.17, 2.034, 12.56], [1.477, 9.127, 17.776], [0.928, 6.899, 7.188], [2.892, 5.455, 8.765], [7.207, 5.324, 6.25], [6.114, 9.498, 11.131], [0.65, 3.497, 13.043], [1.259, 2.435, 11.992], [1.664, 6.432, 10.917], [8.807, 4.228, 15.147], [1.472, 0.183, 21.697], [10.217, 8.288, 23.708], [6.658, 6.593, 19.99], [6.605, 7.831, 18.195], [3.22, 1.6, 22.181], [8.208, 6.268, 14.636], [10.13, 4.139, 19.548], [6.721, 0.23, 23.652], [10.204, 1.201, 20.075], [10.218, 6.848, 22.184], [1.429, 6.638, 18.116], [5.002, 1.34, 18.003], [8.551, 5.256, 19.634], [4.968, 7.963, 21.894], [3.283, 4.081, 19.731], [1.339, 0.005, 19.673], [3.234, 1.363, 20.036], [4.969, 9.436, 23.282], [8.48, 5.434, 21.698], [3.219, 0.23, 23.654], [8.466, 7.96, 21.896], [3.25, 2.6, 18.326], [3.122, 9.311, 19.812], [7.868, 3.51, 16.648], [6.715, 8.289, 23.71], [4.969, 2.714, 21.89], [6.72, 5.479, 23.653], [4.969, 4.186, 23.281], [1.368, 5.137, 19.542], [10.409, 3.071, 14.45], [10.222, 5.479, 23.657], [3.219, 5.481, 23.655], [3.22, 8.29, 23.708], [8.48, 0.183, 21.698], [1.471, 5.433, 21.698], [10.221, 0.228, 23.655], [10.132, 7.781, 18.218], [1.831, 1.073, 17.97], [8.47, 2.712, 21.895], [3.24, 6.596, 20.056], [10.19, 9.253, 19.604], [3.094, 2.691, 16.178], [1.468, 7.961, 21.897], [8.318, 9.096, 17.92], [3.214, 7.818, 18.457], [3.218, 6.851, 22.183], [6.717, 6.85, 22.184], [1.47, 9.436, 23.283], [9.814, 8.298, 16.157], [8.198, 1.07, 17.76], [8.178, 0.586, 14.595], [4.974, 0.187, 21.697], [10.221, 3.039, 23.705], [8.47, 9.434, 23.283], [6.718, 3.04, 23.707], [1.472, 2.711, 21.894], [1.472, 4.185, 23.282], [8.43, 10.499, 19.554], [3.222, 3.039, 23.707], [6.683, 9.327, 19.752], [5.018, 5.203, 19.542], [6.718, 1.602, 22.182], [10.216, 6.629, 20.047], [1.827, 4.482, 13.624], [8.473, 4.185, 23.282], [4.944, 10.424, 19.546], [6.777, 1.39, 19.961], [6.744, 2.512, 18.13], [10.221, 1.598, 22.181], [4.97, 5.436, 21.696], [6.87, 4.052, 19.439], [6.07, 3.7, 13.619], [4.875, 9.017, 18.03], [7.869, 3.962, 13.237], [10.366, 5.406, 15.739], [5.337, 2.856, 15.004], [0.231, 0.374, 16.094], [5.589, 0.017, 14.481], [9.798, 7.0, 15.041], [0.199, 7.326, 13.631], [6.505, 7.594, 16.082], [1.727, 4.236, 15.905], [1.671, 6.408, 12.855], [5.994, 5.125, 14.967], [4.708, 4.24, 15.985], [8.873, 10.288, 16.187], [5.008, 3.857, 17.718], [4.863, 6.538, 18.084], [4.121, 1.085, 15.021], [2.882, 10.248, 15.875], [1.627, 3.894, 17.871], [6.864, 0.534, 13.424], [8.482, 6.52, 18.063]]}, "structure_after_r2SCAN": {"cell_angstrom": [10.5, 10.5, 29.0], "elements": "O O O O O Si Si O Si Si Si Si O O O O O O Si O O O Si O Si Si O Si Si O O O O O O Si O O O O Si O O O O Si Si Si O O O Si Si Si O O O O O O O Si O O O Si O O Si Si O O Hf O O O Hf Hf O O O O Hf O O Hf O O Hf O Hf O O O Hf O O O O O Hf Hf O O O O O O O Hf O O O O O O O Hf Hf Hf Hf O O O O O Hf O O Hf Hf O O Hf Hf O O Hf Hf O Hf Hf O O Al O O O O O O Al O O Zr Zr O Al Zr O O Zr O O Al O", "tags": "0001110111010010110000111011001110100011000101001010110000100111100011111221121121211121112222111222211222222112111211222111222222121121121112211111111111111111111111", "positions_angstrom": [[0.65, 7.372, 8.743], [7.923, 1.244, 8.972], [8.606, 9.774, 5.959], [3.152, 5.503, 15.605], [3.272, 7.474, 13.251], [7.641, 7.024, 10.107], [7.054, 9.508, 6.401], [6.538, 8.127, 10.438], [7.766, 2.853, 9.306], [4.56, 7.602, 12.289], [3.577, 5.791, 7.334], [1.428, 10.601, 16.472], [9.646, 9.429, 8.266], [1.666, 3.479, 5.407], [9.064, 7.722, 10.283], [0.365, 2.667, 7.505], [10.086, 4.608, 12.204], [2.834, 8.504, 9.546], [6.63, 6.561, 7.137], [2.725, 1.775, 7.028], [2.504, 6.864, 6.734], [7.392, 6.573, 8.581], [2.732, 1.662, 11.84], [2.575, 0.18, 11.236], [5.288, 2.969, 11.217], [6.426, 0.661, 8.709], [5.659, 0.221, 10.051], [8.533, 4.451, 11.704], [10.016, 9.482, 6.698], [9.395, 3.806, 5.634], [8.66, 3.301, 10.578], [7.768, 5.729, 11.101], [4.742, 9.158, 11.893], [0.58, 0.2, 6.515], [7.233, 10.088, 12.072], [1.262, 1.297, 7.518], [8.175, 3.65, 7.947], [7.003, 2.709, 5.708], [6.219, 3.074, 9.862], [4.22, 6.752, 10.9], [0.353, 3.848, 6.358], [1.536, 0.612, 8.947], [5.041, 6.431, 7.425], [3.798, 2.435, 10.869], [3.737, 4.37, 6.588], [6.472, 6.758, 14.591], [5.783, 1.675, 6.017], [3.136, 2.977, 6.023], [5.185, 4.342, 12.063], [4.432, 2.27, 5.29], [3.311, 1.602, 13.32], [7.929, 3.869, 6.36], [2.896, 6.814, 9.923], [1.973, 9.883, 9.987], [6.676, 9.743, 7.974], [6.801, 7.912, 6.232], [5.627, 1.62, 7.651], [6.175, 0.134, 5.575], [5.904, 7.204, 13.135], [0.434, 5.36, 6.975], [0.163, 8.031, 6.282], [10.182, 8.466, 9.454], [0.556, 9.294, 10.505], [6.089, 2.124, 12.43], [1.263, 9.29, 17.469], [0.928, 6.899, 7.188], [2.892, 5.455, 8.765], [7.207, 5.324, 6.25], [6.099, 9.541, 11.107], [0.639, 3.554, 12.93], [1.26, 2.434, 11.96], [1.651, 6.435, 10.873], [8.758, 4.329, 14.994], [1.273, 0.381, 21.37], [10.017, 8.486, 23.38], [6.47, 6.782, 19.676], [6.428, 8.013, 17.91], [3.02, 1.797, 21.853], [8.091, 6.33, 14.45], [9.942, 4.323, 19.26], [6.522, 0.427, 23.324], [10.013, 1.388, 19.734], [10.018, 7.046, 21.856], [1.246, 6.795, 17.786], [4.799, 1.476, 17.587], [8.353, 5.418, 19.309], [4.769, 8.16, 21.566], [3.087, 4.279, 19.456], [1.136, 0.177, 19.352], [3.07, 1.549, 19.72], [4.77, 9.634, 22.954], [8.28, 5.632, 21.37], [3.019, 0.428, 23.326], [8.266, 8.158, 21.568], [3.062, 2.79, 18.058], [2.927, 9.493, 19.477], [7.809, 3.771, 16.539], [6.516, 8.486, 23.382], [4.769, 2.912, 21.562], [6.521, 5.676, 23.325], [4.77, 4.383, 22.953], [1.173, 5.321, 19.243], [10.427, 3.196, 14.372], [10.022, 5.677, 23.33], [3.02, 5.678, 23.328], [3.02, 8.488, 23.38], [8.281, 0.38, 21.37], [1.272, 5.63, 21.37], [10.022, 0.426, 23.328], [9.936, 7.96, 17.917], [1.696, 1.224, 17.648], [8.27, 2.909, 21.568], [3.044, 6.794, 19.733], [10.0, 9.431, 19.311], [3.004, 2.908, 15.914], [1.269, 8.159, 21.569], [8.151, 9.273, 17.646], [3.026, 7.987, 18.127], [3.018, 7.048, 21.855], [6.517, 7.047, 21.856], [1.27, 9.633, 22.955], [9.604, 8.478, 15.847], [7.984, 1.239, 17.445], [8.151, 1.023, 14.364], [4.774, 0.384, 21.369], [10.022, 3.236, 23.377], [8.27, 9.632, 22.955], [6.518, 3.238, 23.379], [1.272, 2.909, 21.566], [1.272, 4.382, 22.955], [8.245, 10.685, 19.237], [3.022, 3.237, 23.379], [6.483, 9.522, 19.443], [4.83, 5.39, 19.242], [6.519, 1.799, 21.854], [10.023, 6.816, 19.721], [1.816, 4.563, 13.442], [8.273, 4.382, 22.954], [4.744, 10.6, 19.21], [6.548, 1.583, 19.621], [6.549, 2.698, 17.827], [10.021, 1.796, 21.853], [4.771, 5.633, 21.368], [6.674, 4.229, 19.163], [5.991, 3.781, 13.502], [4.687, 9.2, 17.704], [7.793, 4.009, 13.142], [10.271, 5.594, 15.508], [5.347, 2.957, 14.941], [0.037, 0.55, 15.834], [5.658, 0.135, 14.503], [9.648, 7.143, 14.784], [0.099, 7.442, 13.407], [6.389, 7.758, 15.823], [1.581, 4.418, 15.689], [1.641, 6.519, 12.796], [5.823, 5.254, 14.782], [4.517, 4.374, 15.751], [8.685, 10.48, 15.892], [4.817, 4.034, 17.495], [4.681, 6.718, 17.776], [4.145, 1.167, 15.039], [2.687, 10.367, 15.558], [1.422, 4.009, 17.625], [6.802, 0.708, 13.308], [8.292, 6.7, 17.757]]}, "run_times": ["melt and quench of 2 cells with the learned potential PET-MAD, 64 runs (166 atoms): 2,160 to 4,729 s each on 4 vCPUs (Intel Xeon).", "r²SCAN relaxation, 128 runs (166 atoms): 83 to 837 s each on 16 vCPUs (AMD EPYC, Intel Xeon).", "HSE06 single point, 4 runs (166 atoms): 379 to 714 s each on 16 vCPUs (AMD EPYC, Intel Xeon)."]}